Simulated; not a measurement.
{"formula": "HfCoCuAl", "space_group": "F-43m", "property": "altermagnetism and spin splitting", "method": {"name": "r²SCAN", "program": "dft", "known_error": "Its classing of a given order agreed with a second analysis for all 137 antiferromagnets in our tests, so it is as sure as the calculated order and structure."}, "notes": ["In the calculated order, spins are opposed in half of the Co–Co pairs at 4.32 Å and in all at 6.12 Å. The real crystal's pattern can be another.", "The values leave out spin–orbit coupling.", "The remaining notes are on the crystal's structure and ground state.", "r²SCAN puts the magnetic metals Cr, Fe and Co too low in energy beside many of their compounds, so one that has been made can seem unstable, most of all where that element is among its competing phases.", "r²SCAN can give a metal moments that are too large, or that the real one lacks, and can choose the wrong order."], "caution": "The crystal's structure or ground state is in some doubt; see the notes after the results.", "structure": {"cell": {"a": 6.116}, "sites": [["Hf", "4a", 0, 0, 0], ["Co", "4c", 0.25, 0.25, 0.25], ["Cu", "4d", 0.75, 0.75, 0.75], ["Al", "4b", 0.5, 0.5, 0.5]], "relaxed_in": "r²SCAN", "starting_structure": "a calculated one from the Open Quantum Materials Database"}, "values": {"is_altermagnet": false, "largest_spin_moment_within_a_sphere_μB": 1.38}, "ground_state": {"method": "r²SCAN", "program": "dft", "energy_above_hull_meV_per_atom": 57, "magnetic_order": "antiferromagnetic"}, "notes_on_the_results": {"notes": ["It isn't an altermagnet, since a translation takes one spin's atoms to the other's, which makes the two spins' bands the same at every k-point. None of the orders that were searched is one.", "The remaining notes are on the crystal's structure and ground state.", "In its magnetic order, a distortion strains the crystal by up to 0.3% and shifts atoms by up to 0.02 Å, which is averaged out in the structure that is given."]}}